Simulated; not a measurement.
{"formula": "TaCo2Al5", "space_group": "I4/mmm", "property": "relaxed structure and formation energy", "method": {"name": "r²SCAN", "program": "dft", "known_error": "On alloys and other crystals with few anions or none in our tests, it missed measured formation enthalpies by 0.05 eV per atom and volumes by 1.5% on average. Its competing phases and elements may have used any of our builds. Put on one zero, their energies agreed within 0.13 meV per atom in nine of ten, but about one magnetic run in fifty ended in another state."}, "notes": ["A learned potential took the relaxation's first steps, and DFT finished it. No distortion of lower symmetry was looked for, except any that an order of spins or orbitals brings, so the crystal may be unstable against one.", "The values with spin–orbit coupling rest on a further run, with no atom moved. All the others leave it out.", "The hull is built from a list of measured and predicted phases of these elements, in the same method. Most of those were relaxed by a learned potential and then loosely by DFT, which in a few left the potential's cell as it was.", "In our tests the cohesive energies of 22 transition metals missed by 0.4 eV per atom on average, and a compound carries its elements' errors in proportion.", "The states at the Fermi level are averaged over about 0.1 eV.", "A label such as Al1 counts that element's sites, in the structure's order.", "The formation energy is relative to bcc Ta, ferromagnetic fcc Co (lower in r²SCAN than its usual form) and fcc Al.", "Our list of phases has no other structure of this formula, so none was compared.", "r²SCAN puts the magnetic metals Cr, Fe and Co too low in energy beside many of their compounds, so one that has been made can seem unstable, most of all where that element is among its competing phases. In our tests, the formation energies of CoSb, Co₂P, Zr₂Co, HfCo₂, FeGe, FeSi and Cr₃Si lay about 0.1 to 0.2 eV per atom above measured ones, but those of Pt's alloys with Cr or Fe (CrPt₃, FePt, FePt₃ and Fe₃Pt) lay about as far below."], "values": {"formation_energy_eV_per_atom": -0.428, "energy_above_hull_meV_per_atom": 25, "cohesive_energy_eV_per_atom": 4.85, "band_gap_eV": 0.0, "states_at_fermi_level_per_eV_per_atom": 0.14, "unenhanced_sommerfeld_coefficient_mJ_per_K2_per_mol_of_atoms": 0.32, "density_g_per_cm3": 6.68, "volume_Å3_per_atom": 13.49, "magnetic_order": "none", "formation_energy_with_spin_orbit_eV_per_atom": -0.426, "band_gap_with_spin_orbit_eV": 0.0, "states_at_fermi_level_with_spin_orbit_per_eV_per_atom": 0.14, "dimensions_of_bonding": 3, "is_polar": false, "nearest_neighbours_Å": {"Co–Al": 2.38, "Ta–Al": 2.75}, "neighbours": {"Ta": "12 Al (4 at 2.75 and 8 at 2.86 Å) [cuboctahedron]", "Co": "8 Al (4 at 2.38 and 4 at 2.49 Å) and 4 Co at 2.76 Å [distorted cuboctahedron]", "Al1": "4 Ta at 2.75 Å and 8 Al at 2.86 Å [cuboctahedron]", "Al2": "4 Co (2 at 2.38 and 2 at 2.49 Å), 7 Al (4 at 2.75, 2 at 2.86 and 1 at 2.92 Å) and 2 Ta at 2.86 Å"}, "shortest_distances_of_other_pairs_Å": {"Ta–Co": 3.47, "Ta–Ta": 3.89}, "lowest_mixture_of_other_formulas": [{"formula": "CoAl", "space_group": "Pm-3m", "share_of_atoms": 0.5, "formation_energy_eV_per_atom": -0.537, "structure_is_from": "the Materials Project"}, {"formula": "TaAl3", "space_group": "I4/mmm", "share_of_atoms": 0.5, "formation_energy_eV_per_atom": -0.369, "structure_is_from": "the Materials Project"}], "energy_above_that_mixture_meV_per_atom": 25}, "structure": {"cell": {"a": 3.893, "c": 14.234}, "sites": [["Ta", "2a", 0, 0, 0], ["Co", "4e", 0, 0, 0.2438], ["Al", "2b", 0, 0, 0.5], ["Al", "8g", 0, 0.5, 0.1473]], "relaxed_in": "r²SCAN", "before_relaxation": {"source": "a calculated one from the Alexandria database", "space_group": "I4/mmm", "cell": {"a": 3.92, "c": 14.387}, "sites": [["Ta", "2a", 0, 0, 0], ["Co", "4e", 0, 0, 0.2436], ["Al", "2b", 0, 0, 0.5], ["Al", "8g", 0, 0.5, 0.1469]]}}, "notes_on_the_results": {"notes": ["The relaxed crystal is itself among the listed phases, one from Alexandria.", "No lower state came from starting with parallel or opposed spins.", "It has no gap, as the valence and conduction bands overlap, by at least 0.67 eV.", "With spin–orbit coupling it has no gap, as the valence and conduction bands overlap by at least 0.64 eV. Without it there is none, as they overlap by at least 0.67 eV. The two overlaps come from different k-points, so a change in them needn't all be the coupling's."]}, "run_times": {"relaxation_and_ground_state": ["The learned potential PET-OMat, first guess at the structure, which DFT may not use (8 atoms): 13 s on 4 vCPUs (AMD EPYC).", "r²SCAN single point, 10 runs: from 3 s (8 atoms, 400 k-points, light settings) to 32 s (8 atoms, 400 k-points, spin-polarised, light settings) on 4 vCPUs, summing to 2.2 min.", "r²SCAN single point, 3 runs (spin-polarised, light settings): from 3 s (8 atoms, 400 k-points) to 24 s (16 atoms, 288 k-points) on 16 vCPUs, summing to 36 s.", "r²SCAN relaxation (8 atoms, 400 k-points, 6 steps): 7 s on 4 vCPUs (Intel Xeon 6975P-C).", "r²SCAN single point with band energies, 4 runs (8 atoms, 400 k-points): from 5 s (bands at 22 k-points) to 38 s (bands at 184 k-points) on 4 vCPUs, summing to 65 s.", "r²SCAN single point with density of states (8 atoms, 243 k-points, 1,944-point k-mesh for the density of states): 16 s on 4 vCPUs (Intel Xeon Platinum 8175M).", "r²SCAN+SOC single point with density of states (8 atoms, 243 k-points, 1,944-point k-mesh for the density of states): 8 s on 16 vCPUs (AMD EPYC).", "r²SCAN+SOC single point with band energies (8 atoms, 243 k-points, bands at 11 k-points): 25 s on 4 vCPUs (Intel Xeon Platinum 8259CL).", "Together these used 29 vCPU-minutes."]}}